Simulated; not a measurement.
{"formula": "K3NaCu2F9", "space_group": "P-3m1", "property": "effective masses", "method": {"name": "r²SCAN without spin–orbit coupling or phonons, as the bare bands' conductivity masses, averaged over each edge's carriers at 300 K", "program": "The DFT code and BoltzTraP2 26.3.1"}, "notes": ["A carrier's mass is the harmonic mean over directions.", "The distance to the next band is the least at one k-point, among the states within 0.1 eV of the edge.", "The masses are averaged over magnetic domains.", "The moments are held in their order, which a real crystal may have lost at 300 K. Another order, even of nearly the same energy, can halve or double a heavy mass.", "The remaining notes are on the crystal's structure and ground state.", "r²SCAN can choose the wrong magnetic order, or give one to a crystal that really has none."], "caution": "Some of these results are doubtful; see the notes after them.", "structure": {"cell": {"a": 5.72, "c": 7.068}, "sites": [["K", "1a", 0, 0, 0], ["K", "2d", "1/3", "2/3", 0.3464], ["Na", "1b", 0, 0, 0.5], ["Cu", "2d", "1/3", "2/3", 0.8418], ["F", "3e", 0.5, 0, 0], ["F", "6i", 0.1757, 0.8243, 0.688]], "relaxed_in": "r²SCAN", "starting_structure": "a calculated one from the Alexandria database"}, "values": {"electron_mass_mₑ": 21, "electron_masses_by_direction_mₑ": {"in the ab plane": 16, "along c": 48}, "electron_density_of_states_mass_mₑ": 13, "effective_density_of_conduction_states_at_300_K_per_cm3": 1.2e+21, "distance_to_the_next_conduction_band_of_its_spin_eV": 0.0, "hole_mass_mₑ": 19, "hole_masses_by_direction_mₑ": {"in the ab plane": 15, "along c": 45}, "hole_density_of_states_mass_mₑ": 12, "effective_density_of_valence_states_at_300_K_per_cm3": 1.1e+21, "distance_to_the_next_valence_band_of_its_spin_eV": 0.93}, "ground_state": {"method": "r²SCAN", "program": "dft", "energy_above_hull_meV_per_atom": 21, "magnetic_order": "antiferromagnetic"}, "notes_on_the_results": {"notes": ["The magnetic cell is twice as large as the crystal's primitive cell. That folds the bands, so the next band can be the same one, brought from another wavevector.", "The remaining notes are on the crystal's structure and ground state.", "In its magnetic order, a distortion strains the crystal by up to 1.9% and shifts atoms by up to 0.04 Å, which is averaged out in the structure that is given.", "Without a U, the gap in r²SCAN of a compound with moments on an open d shell can be several times too narrow."], "on_the_method": {"known_error": "We have no test on magnets or on bands as narrow as its electrons' and holes', whose masses depend strongly on the functional, and whose real carriers often hop as small polarons."}}, "run_times": {"this_property": ["r²SCAN single point with band energies, 5 runs (30 atoms, 96 k-points, spin-polarised): from 35 s (bands at 1 k-point) to 2.7 min (bands at 320 k-points) on 16 vCPUs (Intel Xeon), summing to 8.3 min.", "BoltzTraP2, band interpolation and Boltzmann transport (30 atoms, 8 bands, 176 irreducible k-points): 3 s on 4 vCPUs (Intel Xeon).", "Together these used 2.2 vCPU-hours."]}}